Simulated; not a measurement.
{"material": "amorphous Mg₀.₈Zn₀.₂O₀.₇₃N₀.₁₈ on GaN", "family": "amorphous insulators on GaN and silicon carbide", "design": {"channel": "GaN", "host": "Mg", "guest": "Zn", "share": 0.2, "nitrogen": 0.2}, "what": "one cell of amorphous Mg₀.₈Zn₀.₂O₀.₇₃N₀.₁₈", "formula": "Mg60Zn15N14O54", "method": "Quenched from the melt with the learned potential PET-MAD, which also gave the vibrations, and relaxed with its cell in r²SCAN (our DFT code). The gap with vibrations is from one snapshot, so its difference from the gap at rest is noisy. A gap is at Γ. It passes over one filled level for every 20 anions, and up to as many empty ones that are spread over fewer than ten atoms. The optical permittivity is from r²SCAN in VASP.", "check_against_measurements": {"summary": "Barriers for holes were compared with 18 photoemission values from three groups, mostly of simple oxides on GaN. A change of insulator within one group's values was 0.63 eV off, against 1.03 eV for predicting no change, but among the metal oxides alone it was hardly better than predicting no change. Barriers for electrons failed the same check (1.6 eV off, no better than no change), and oxynitrides, the interface's own dipole and the other properties are unchecked.", "properties": {"barrier for holes": {"bar": "missed, with an error in a change of 0.63 eV, where 0.5 was allowed and predicting no change gives 1.03", "least_change_taken_as_resolved": "0.65 eV"}}, "failed": {"barrier for electrons": "an error in a change of 1.63 eV, against a bar of 0.50 and 1.60 for predicting no change"}}, "caveats": ["The hybrid's gaps of these glasses can miss those of real films by about 2 eV either way. Silica's is 9.9 eV against a measured 8.9 (Afanas'ev and Stesmans, 2000), and MgO's barriers on GaN are 2.3 eV for holes and 0.1 for electrons, against a measured 1.2 and 2.8 (Supardan and colleagues, 2019)."], "caution": "Some of these results are doubtful; see the notes after them.", "quench_ps": 14.7, "partly_crystallised": false, "density_g_cm3": 3.357, "optical_permittivity_zz": 3.619, "gap_ev": {"r2scan": 1.979, "hse06": 2.771, "dielectric_dependent_pbe0": 3.699, "dielectric_dependent_pbe0_with_vibrations": 3.68}, "cations": {"Mg": {"anions_around": 4.383, "median_bond_angstrom": 2.035}, "Zn": {"anions_around": 3.067, "median_bond_angstrom": 1.937}}, "largest_force_left_ev_angstrom": 0.037, "structure_from_learned_potential": {"lattice_angstrom": [[12.005, 0.0, 0.0], [0.0, 12.005, 0.0], [0.0, 0.0, 12.005]], "sites_fractional": [["O", 0.6604, 0.8699, 0.9263], ["O", 0.4957, 0.8422, 0.1233], ["O", 0.3668, 0.638, 0.7722], ["Mg", 0.3632, 0.4753, 0.1761], ["N", 0.1097, 0.4554, 0.4361], ["O", 0.7709, 0.246, 0.1435], ["Mg", 0.1447, 0.7519, 0.6409], ["O", 0.8624, 0.1798, 0.6609], ["O", 0.5272, 0.4589, 0.7954], ["Mg", 0.2348, 0.7874, 0.4253], ["O", 0.2525, 0.1134, 0.7266], ["O", 0.4011, 0.7854, 0.4081], ["O", 0.28, 0.7173, 0.0113], ["Mg", 0.2749, 0.9985, 0.6023], ["O", 0.7305, 0.1279, 0.4619], ["O", 0.6472, 0.9753, 0.7085], ["Mg", 0.3787, 0.7078, 0.5975], ["Mg", 0.7461, 0.5005, 0.3851], ["Mg", 0.2591, 0.1524, 0.1261], ["Zn", 0.5038, 0.9125, 0.9723], ["O", 0.9386, 0.2752, 0.9367], ["Mg", 0.7598, 0.2788, 0.9714], ["Mg", 0.4597, 0.9351, 0.4448], ["Mg", 0.0736, 0.2216, 0.2834], ["Mg", 0.6488, 0.0222, 0.37], ["N", 0.9786, 0.2081, 0.424], ["O", 0.4106, 0.3007, 0.6736], ["N", 0.0711, 0.5249, 0.88], ["Mg", 0.5529, 0.2924, 0.7656], ["Mg", 0.5181, 0.4594, 0.9581], ["Mg", 0.7985, 0.3325, 0.6664], ["N", 0.7201, 0.4606, 0.572], ["Mg", 0.0796, 0.4365, 0.7284], ["O", 0.4989, 0.4106, 0.2502], ["Mg", 0.479, 0.1894, 0.5769], ["Mg", 0.7144, 0.0988, 0.6278], ["Zn", 0.3741, 0.0814, 0.8243], ["Mg", 0.8581, 0.9594, 0.9159], ["O", 0.0897, 0.2678, 0.7104], ["Mg", 0.4363, 0.208, 0.2944], ["Mg", 0.909, 0.4227, 0.8678], ["Zn", 0.2123, 0.3826, 0.3436], ["O", 0.5106, 0.2635, 0.4317], ["Mg", 0.2478, 0.5032, 0.5313], ["N", 0.3841, 0.9255, 0.8702], ["O", 0.5849, 0.049, 0.0466], ["Mg", 0.4678, 0.0186, 0.1636], ["Mg", 0.9205, 0.7804, 0.0514], ["Mg", 0.0223, 0.0022, 0.1086], ["O", 0.9089, 0.5439, 0.3627], ["Zn", 0.0178, 0.236, 0.5772], ["N", 0.222, 0.972, 0.433], ["Zn", 0.011, 0.5626, 0.0202], ["Zn", 0.7712, 0.759, 0.8495], ["Mg", 0.3075, 0.7935, 0.799], ["O", 0.5218, 0.7704, 0.6622], ["Mg", 0.1898, 0.6608, 0.1454], ["Mg", 0.067, 0.8801, 0.8804], ["N", 0.2586, 0.2379, 0.3049], ["O", 0.0602, 0.7751, 0.442], ["O", 0.7732, 0.7264, 0.5585], ["Mg", 0.0546, 0.6092, 0.4826], ["N", 0.0038, 0.0353, 0.8363], ["Zn", 0.8872, 0.0927, 0.4941], ["Zn", 0.974, 0.9941, 0.6926], ["Mg", 0.6386, 0.3491, 0.1791], ["Mg", 0.7365, 0.5795, 0.9982], ["Mg", 0.2726, 0.8863, 0.0191], ["Mg", 0.6376, 0.7771, 0.0627], ["O", 0.4192, 0.1869, 0.1332], ["O", 0.8713, 0.9483, 0.0803], ["N", 0.429, 0.5318, 0.5183], ["Mg", 0.945, 0.3808, 0.4024], ["Zn", 0.4164, 0.6455, 0.0436], ["Mg", 0.8065, 0.1927, 0.3079], ["Mg", 0.6364, 0.0373, 0.8669], ["Mg", 0.9184, 0.7897, 0.5352], ["O", 0.2179, 0.7774, 0.2575], ["Mg", 0.5364, 0.6569, 0.782], ["Mg", 0.0055, 0.6708, 0.8049], ["N", 0.6994, 0.6256, 0.8269], ["O", 0.6255, 0.8873, 0.455], ["Zn", 0.8526, 0.919, 0.248], ["Mg", 0.1919, 0.9369, 0.2471], ["O", 0.2868, 0.8433, 0.6428], ["O", 0.4358, 0.0295, 0.582], ["N", 0.0121, 0.6508, 0.1548], ["O", 0.0264, 0.9371, 0.2669], ["O", 0.7302, 0.4934, 0.2022], ["O", 0.8587, 0.4757, 0.0135], ["Mg", 0.8436, 0.6331, 0.2232], ["N", 0.9179, 0.7983, 0.8815], ["O", 0.6308, 0.6241, 0.3595], ["Mg", 0.0249, 0.7691, 0.2823], ["O", 0.1115, 0.8936, 0.0341], ["Mg", 0.8939, 0.1693, 0.8245], ["Mg", 0.4851, 0.9256, 0.7031], ["O", 0.5727, 0.6066, 0.0389], ["Mg", 0.0476, 0.2689, 0.0524], ["Mg", 0.519, 0.1956, 0.0112], ["O", 0.2335, 0.4439, 0.6809], ["O", 0.2236, 0.6597, 0.5333], ["O", 0.0025, 0.3552, 0.2076], ["Mg", 0.6642, 0.8368, 0.6105], ["O", 0.7742, 0.3403, 0.3661], ["O", 0.7766, 0.7087, 0.0938], ["Zn", 0.4597, 0.4107, 0.4109], ["O", 0.9927, 0.669, 0.6323], ["O", 0.7583, 0.0437, 0.2547], ["Mg", 0.5848, 0.5691, 0.2079], ["Mg", 0.7446, 0.0733, 0.0929], ["O", 0.3041, 0.9876, 0.1455], ["Mg", 0.2363, 0.5951, 0.8885], ["O", 0.9179, 0.4482, 0.6998], ["N", 0.3556, 0.4861, 0.9989], ["O", 0.2119, 0.5035, 0.2158], ["O", 0.1967, 0.2338, 0.9671], ["Mg", 0.8534, 0.3931, 0.1558], ["Zn", 0.2723, 0.3646, 0.9729], ["O", 0.7728, 0.1068, 0.921], ["O", 0.0905, 0.1408, 0.1456], ["Mg", 0.4704, 0.6423, 0.3868], ["Mg", 0.6695, 0.2844, 0.4817], ["Zn", 0.5788, 0.5098, 0.5577], ["O", 0.4929, 0.0456, 0.3222], ["O", 0.7467, 0.3438, 0.8204], ["Mg", 0.3905, 0.4677, 0.7087], ["O", 0.1486, 0.7569, 0.8051], ["O", 0.5116, 0.1586, 0.8527], ["O", 0.6305, 0.2345, 0.6351], ["Zn", 0.6876, 0.4843, 0.7633], ["Mg", 0.1272, 0.1529, 0.8295], ["Mg", 0.8352, 0.585, 0.6309], ["Mg", 0.3866, 0.7871, 0.2365], ["Mg", 0.7123, 0.7569, 0.4074], ["Mg", 0.054, 0.948, 0.4326], ["O", 0.6029, 0.3351, 0.0179], ["N", 0.9378, 0.9538, 0.5521], ["O", 0.8503, 0.7767, 0.317], ["Zn", 0.2439, 0.1136, 0.3904], ["Mg", 0.254, 0.2773, 0.684], ["O", 0.4271, 0.6277, 0.2227], ["Mg", 0.0544, 0.509, 0.2591]]}, "structure_after_r2scan": {"lattice_angstrom": [[12.276, 0.031, -0.224], [0.031, 11.974, -0.047], [-0.224, -0.047, 11.778]], "sites_fractional": [["O", 0.6681, 0.8838, 0.9318], ["O", 0.5014, 0.8333, 0.1157], ["O", 0.3649, 0.637, 0.7714], ["Mg", 0.3681, 0.4841, 0.1548], ["N", 0.1213, 0.4695, 0.4135], ["O", 0.7777, 0.2467, 0.1406], ["Mg", 0.1438, 0.7626, 0.632], ["O", 0.8569, 0.1767, 0.6692], ["O", 0.5318, 0.4634, 0.7852], ["Mg", 0.2403, 0.8019, 0.4289], ["O", 0.2501, 0.1106, 0.7293], ["O", 0.4013, 0.7974, 0.4078], ["O", 0.2826, 0.7165, 0.0077], ["Mg", 0.2776, 0.9993, 0.604], ["O", 0.727, 0.1309, 0.4683], ["O", 0.6466, 0.974, 0.7105], ["Mg", 0.3776, 0.7049, 0.6004], ["Mg", 0.7311, 0.4864, 0.3838], ["Mg", 0.2588, 0.1498, 0.1313], ["Zn", 0.5137, 0.9195, 0.9714], ["O", 0.9397, 0.2687, 0.9498], ["Mg", 0.7595, 0.278, 0.9667], ["Mg", 0.4721, 0.9387, 0.45], ["Mg", 0.0645, 0.2256, 0.2923], ["Mg", 0.6566, 0.0195, 0.3712], ["N", 0.9588, 0.226, 0.4249], ["O", 0.4, 0.2972, 0.683], ["N", 0.0632, 0.5238, 0.8689], ["Mg", 0.5432, 0.2961, 0.7672], ["Mg", 0.5198, 0.4661, 0.9536], ["Mg", 0.7965, 0.3311, 0.6589], ["N", 0.7135, 0.4609, 0.576], ["Mg", 0.0793, 0.4371, 0.7157], ["O", 0.499, 0.4207, 0.2391], ["Mg", 0.4683, 0.1883, 0.5838], ["Mg", 0.7112, 0.0989, 0.6322], ["Zn", 0.3754, 0.0811, 0.8251], ["Mg", 0.8325, 0.9422, 0.9124], ["O", 0.09, 0.2674, 0.7246], ["Mg", 0.432, 0.203, 0.2984], ["Mg", 0.9212, 0.4152, 0.8831], ["Zn", 0.2229, 0.3857, 0.3282], ["O", 0.4876, 0.2677, 0.4401], ["Mg", 0.2557, 0.5065, 0.5229], ["N", 0.3873, 0.9243, 0.8722], ["O", 0.5871, 0.056, 0.0541], ["Mg", 0.4737, 0.0216, 0.1647], ["Mg", 0.908, 0.7737, 0.0601], ["Mg", 0.0113, 0.006, 0.0996], ["O", 0.8864, 0.5414, 0.3983], ["Zn", 0.9953, 0.2438, 0.5948], ["N", 0.2142, 0.9795, 0.4388], ["Zn", 0.011, 0.5702, 0.0149], ["Zn", 0.7908, 0.7204, 0.8468], ["Mg", 0.3033, 0.7917, 0.8008], ["O", 0.524, 0.7645, 0.6625], ["Mg", 0.1961, 0.6627, 0.1453], ["Mg", 0.0619, 0.8776, 0.8907], ["N", 0.2583, 0.2363, 0.3001], ["O", 0.0677, 0.7822, 0.447], ["O", 0.7771, 0.7246, 0.5633], ["Mg", 0.0724, 0.6176, 0.4793], ["N", 0.0001, 0.0295, 0.8429], ["Zn", 0.8854, 0.0966, 0.4941], ["Zn", 0.97, 0.9902, 0.6935], ["Mg", 0.6457, 0.3493, 0.1867], ["Mg", 0.7337, 0.5664, 0.0239], ["Mg", 0.2809, 0.8894, 0.0141], ["Mg", 0.6443, 0.7723, 0.0498], ["O", 0.4159, 0.1824, 0.1324], ["O", 0.8674, 0.9426, 0.0793], ["N", 0.4273, 0.5376, 0.5125], ["Mg", 0.9704, 0.4025, 0.446], ["Zn", 0.4302, 0.684, 0.0549], ["Mg", 0.8, 0.2021, 0.3157], ["Mg", 0.634, 0.0446, 0.866], ["Mg", 0.9145, 0.7897, 0.5165], ["O", 0.212, 0.7819, 0.2588], ["Mg", 0.5326, 0.6501, 0.7829], ["Mg", 0.0121, 0.6732, 0.794], ["N", 0.6829, 0.6214, 0.855], ["O", 0.6294, 0.8855, 0.4581], ["Zn", 0.8558, 0.917, 0.2541], ["Mg", 0.1778, 0.939, 0.2201], ["O", 0.2903, 0.8432, 0.642], ["O", 0.4354, 0.0277, 0.5881], ["N", 0.0131, 0.6499, 0.1607], ["O", 0.0209, 0.934, 0.263], ["O", 0.7348, 0.4963, 0.1969], ["O", 0.8691, 0.4841, 0.0183], ["Mg", 0.8465, 0.6314, 0.2417], ["N", 0.9198, 0.7873, 0.8864], ["O", 0.6258, 0.6225, 0.3627], ["Mg", 0.0397, 0.7708, 0.2823], ["O", 0.1254, 0.9085, 0.0431], ["Mg", 0.8954, 0.1621, 0.834], ["Mg", 0.4861, 0.9191, 0.7072], ["O", 0.5668, 0.6043, 0.0458], ["Mg", 0.0559, 0.2613, 0.0593], ["Mg", 0.5186, 0.2015, 0.0159], ["O", 0.2297, 0.4419, 0.6707], ["O", 0.2275, 0.6636, 0.5315], ["O", 0.012, 0.3543, 0.1955], ["Mg", 0.667, 0.8312, 0.6185], ["O", 0.7054, 0.3299, 0.3457], ["O", 0.7743, 0.707, 0.1089], ["Zn", 0.4553, 0.4179, 0.3985], ["O", 0.9977, 0.6621, 0.6224], ["O", 0.7654, 0.0449, 0.2602], ["Mg", 0.5805, 0.5696, 0.2104], ["Mg", 0.7467, 0.0746, 0.0951], ["O", 0.3193, 0.9699, 0.1584], ["Mg", 0.2445, 0.5829, 0.8904], ["O", 0.941, 0.4155, 0.616], ["N", 0.3555, 0.47, 0.9744], ["O", 0.2192, 0.5011, 0.1937], ["O", 0.1961, 0.2191, 0.9769], ["Mg", 0.8619, 0.3889, 0.1498], ["Zn", 0.2781, 0.3441, 0.9682], ["O", 0.7699, 0.1093, 0.9202], ["O", 0.0945, 0.1307, 0.158], ["Mg", 0.4681, 0.6524, 0.3855], ["Mg", 0.6446, 0.2763, 0.4819], ["Zn", 0.5726, 0.5102, 0.5604], ["O", 0.5019, 0.0476, 0.3262], ["O", 0.7764, 0.3626, 0.8182], ["Mg", 0.383, 0.4648, 0.7182], ["O", 0.1448, 0.7683, 0.7998], ["O", 0.5101, 0.1598, 0.8547], ["O", 0.6218, 0.2324, 0.6421], ["Zn", 0.6967, 0.4961, 0.7554], ["Mg", 0.1271, 0.1429, 0.8318], ["Mg", 0.8512, 0.5713, 0.5765], ["Mg", 0.3779, 0.8091, 0.2376], ["Mg", 0.7104, 0.7531, 0.4106], ["Mg", 0.0533, 0.9526, 0.4318], ["O", 0.6077, 0.3385, 0.0127], ["N", 0.9355, 0.9547, 0.5466], ["O", 0.8539, 0.7769, 0.3353], ["Zn", 0.2422, 0.1163, 0.3912], ["Mg", 0.2462, 0.2743, 0.6853], ["O", 0.4195, 0.6397, 0.2206], ["Mg", 0.0692, 0.5019, 0.2433]]}, "notes_on_the_results": {"known_limit": "Against 12 measured cases on GaN and SiC, ten of this method's conduction edges were within about 0.8 eV, as often high as low. MgO's was about 3 eV too low, and that of an oxide of Al and Ti 1.5 eV too high. So a change in the barrier for electrons between insulators was no better than predicting none. "}, "run_times": ["r²SCAN and HSE06 on the channel's crystal in our DFT code (4 atoms): 11 s on 16 vCPUs (Intel Xeon).", "melt, quench and vibrations of the glass with PET-MAD, 6 runs (143 atoms): 3,394 to 4,141 s each on 4 vCPUs (AMD EPYC).", "r²SCAN relaxation of the glass in our DFT code, 6 runs (143 atoms): 198 to 308 s each on 16 vCPUs (AMD EPYC, Intel Xeon).", "levels of the glass in our DFT code, once with HSE06 and twice with dielectric-dependent PBE0, 6 runs (143 atoms): 400 to 1,102 s each on 16 vCPUs (AMD EPYC, Intel Xeon).", "melt and quench of the insulator on the channel with PET-MAD, 10 runs (327 atoms): 713 to 2,535 s each on 16 vCPUs (AMD EPYC, Intel Xeon).", "r²SCAN relaxation of the stack in our DFT code, 10 runs (417 atoms): 331 to 1,284 s each on 16 vCPUs (AMD EPYC, Intel Xeon)."]}